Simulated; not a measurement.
{"fragment": "HCO", "formula": "CHO", "face": "tetragonal MoSi₂(112)", "about": "Part of a network of reactions for the thermal atomic layer deposition of MoSi2 on itself. The slab was cut from the crystal at rev-vdW-DF2's lattice (a = 3.215, c = 7.867 Å), and is 8.3 Å thick, with its lowest 57% of atoms held and Si outermost. In rev-vdW-DF2 it had the lowest surface energy of 19 endings of 9 low-index faces that aren't polar, each in its smallest cell, at chemical potentials midway between those of the film's equilibria with its two neighbouring solids. In rev-vdW-DF2's tests of this slab with Cl, CO and an adatom, a finer k-mesh than the energies' moved an energy of adsorption by up to 0.02 eV (1.8%), a wider cell (where the site was the same) by 0.03 eV (2.3%), and more held layers by 0.09 eV (7.4%), where the percentages are of those energies' mean size. Its outer atoms shift off their symmetric places, in patterns that lie within 0.02 eV a cell of one another. The film is taken to be this form of the crystal, though it may grow in another, or be amorphous.", "method": "Plane-wave PAW DFT. rev-vdW-DF2 made the structures and vibrations, from starts that learned potentials proposed, and r²SCAN+rVV10, optB88-vdW and RPBE are single points on those structures. optB88-vdW is close kin to rev-vdW-DF2, so their agreement shows little, and RPBE has no dispersion, so it binds large fragments too weakly. A star marks what is adsorbed. Each fragment is alone in its cell on a clean face, where a film that grows is crowded and rough. Energies are electronic, with no zero-point energy unless they say so. The slab is Mo24Si60, with its lowest 48 atoms held, in a cell of 1.24 nm² by 22.5 Å, with a dipole correction. Its k-mesh is 2×2 shifted for structures and 3×3 for energies, which are extrapolated from a Gaussian smearing of 0.2 eV. Each energy had a search for lower electronic states. rev-vdW-DF2's also tested for a magnet, and the other methods have spin only where it found one. Free molecules and solids were relaxed in rev-vdW-DF2 too, in cells and meshes of their own, and each method has one cutoff for them and the slab. Atoms count as bonded within 1.22 times the sum of their covalent radii plus 0.1 Å, and hollows of different stacking aren't told apart. Wavenumbers are with the slab held still, so by the reduced mass the stretch of a bond to one of its atoms is too low, by up to about half where that atom is much the lighter.", "search": "The learned potential PET-MAD relaxed 40 starts, which were made by docking it at random sites. It then tried 16 changes to the lowest. Another learned potential relaxed 48 more starts. DFT relaxed 4 of the proposed structures.", "known_errors": ["Against 9 binding energies of H, O and small molecules on Ru, Rh and Ir, derived from measurements, the mean absolute error was 0.33 eV (29% of the mean size) in rev-vdW-DF2, 0.49 (43%) in r²SCAN+rVV10, 0.33 (29%) in optB88-vdW and 0.29 (25%) in RPBE. In rev-vdW-DF2, all of them were too strong. RPBE's error is mostly that of NH₃ and two alkanes, which it binds too weakly or not at all. In rev-vdW-DF2, 7 differences between them of over 0.2 eV (0.61 on average) were 25% off, and 100% had the right sign. So rev-vdW-DF2 missed our pass mark (0.2 eV and 25%, with differences under 50% off and 85% right in sign). Trends between faces are barely tested. No measured case had a halogen, a precursor or a large ligand, or was on Mo or a compound.", "A random 75 early fragments were searched again, about three times as hard and from another seed. In rev-vdW-DF2 that found a state over 0.1 eV lower (3% of a mean formation energy) in 6 of them, by at most 0.8 eV. The larger ones among them had had about 50 to 65 starts on PET-MAD, where later ones have 112."], "first_starts_that_became_something_else_on_PET-MAD": {"CO* + H*": 3}, "formation_energy_eV": {"reaction": "CH4(g) + H2O(g) → HCO* + 2.5 H2(g)", "rev-vdW-DF2": 1.3, "r²SCAN+rVV10": 1.44, "optB88-vdW": 1.23, "RPBE": 1.95, "range": "0.72 eV, 49% of their mean size (0.21 eV without RPBE)", "signs": "agree"}, "in_rev-vdW-DF2": {"bonded": "C to 1 Mo and 2 Si; O to 1 Si", "bonds_to_the_slab_Å": {"C1–Si(s)": [1.9, 2.36], "C1–Mo(s)": [2.31], "O3–Si(s)": [1.69]}, "own_bonds_Å": {"C1–H2": 1.1, "C1–O3": 1.42}, "bader_charge_e": -1.66, "bader_charges_e": {"C1": -0.43, "H2": 0.05, "O3": -1.28}, "work_function_eV": {"clean": 4.58, "with_it": 4.66}, "d_band_centre_of_the_bonded_atoms_when_clean_eV": -0.28, "largest_move_of_a_slab_atom_Å": 0.5, "poses_and_their_eV_above_it_on_the_structures_mesh": [["C to 1 Mo and 2 Si; O to 1 Si", 0.0], ["C to 2 Si; O to 1 Si", 0.07], ["C to 1 Mo and 1 Si; O to 1 Si", 0.25], ["C to 1 Mo and 2 Si; O to 1 Si", 0.26]], "structure_Å": "C1 0.00 0.00 0.77; H2 -0.73 -0.33 1.52; O3 1.23 0.31 1.41; Mo(s) 0.19 -1.32 -1.12; Si(s) -0.76 1.25 -0.44; Si(s) 2.26 0.08 0.08"}, "run_times": ["a search for a fragment's poses with the learned potential PET-MAD (87 atoms): 168 s on 16 vCPUs (AMD EPYC).", "relaxations with a learned potential, and not DFT (87 atoms): 3 s on one shared H100.", "rev-vdW-DF2 relaxation of a slab, 5 runs (84 to 87 atoms): 23 to 110 s each on 16 vCPUs (AMD EPYC).", "rev-vdW-DF2 single point on a slab, with a search for lower electronic states, 4 runs (84 to 87 atoms): 14 to 284 s each on 16 vCPUs (AMD EPYC).", "r²SCAN+rVV10 single point on a slab, with a search for lower electronic states, 2 runs (84 to 87 atoms): 67 to 153 s each on 16 vCPUs (AMD EPYC).", "optB88-vdW single point on a slab, with a search for lower electronic states, 2 runs (84 to 87 atoms): 36 to 49 s each on 16 vCPUs (AMD EPYC).", "RPBE single point on a slab, with a search for lower electronic states, 2 runs (84 to 87 atoms): 15 to 38 s each on 16 vCPUs (AMD EPYC).", "rev-vdW-DF2 force constants of an adsorbate by finite differences in the DFT code (87 atoms): 259 s on 16 vCPUs (AMD EPYC)."]}